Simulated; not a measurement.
{"formula": "Cu2HgSiTe4", "space_group": "I-42m", "property": "Bader charges", "method": {"name": "r²SCAN+rVV10, with Bader's analysis of the density", "program": "our DFT code", "known_error": "In our tests on over 100 crystals, our DFT code's and VASP's mean charges of an element differed by 0.01 e in the median, and by about 0.3 e at most, in perchlorates, where our DFT code's match a calculation with all the electrons."}, "notes": ["A Bader charge is not an oxidation state: in a salt it's usually smaller, and in an alloy it also counts how the atoms share the space.", "Our own script averages the atoms' charges, and gives any maximum of the density on a bond between two like atoms of a non-metal or metalloid to those atoms.", "The values leave out spin–orbit coupling.", "The remaining notes are on the crystal's structure and ground state.", "The ground state's two gaps alone don't show whether spin–orbit coupling has inverted the bands.", "r²SCAN+rVV10 puts Cu's and Ag's filled d levels too high, so such a compound's gap is typically 0.6 to 1.1 eV too narrow, and can close.", "With spin–orbit coupling a gap in r²SCAN+rVV10 is usually too narrow, unless the bands are inverted, so it needn't be nearer the real one than the gap without."], "values": {"mean_charges_e": {"Cu": 0.21, "Hg": 0.15, "Si": 0.79, "Te": -0.34}, "mean_basin_volumes_Å3": {"Cu": 16.8, "Hg": 28.5, "Si": 17.4, "Te": 35.2}}, "structure": {"cell": {"a": 6.117, "c": 11.78}, "sites": [["Cu", "4d", 0, 0.5, 0.25], ["Hg", "2a", 0, 0, 0], ["Si", "2b", 0, 0, 0.5], ["Te", "8i", 0.2295, 0.2295, 0.3646]], "relaxed_in": "r²SCAN+rVV10", "starting_structure": "a calculated one from the Materials Project"}, "ground_state": {"method": "r²SCAN+rVV10", "program": "our DFT code", "energy_above_hull_meV_per_atom": 0, "magnetic_order": "none"}, "run_times": {"this_property": ["Our DFT code, r²SCAN+rVV10 single point with Bader charges (8 atoms, 200 k-points): 34 s on 4 vCPUs (Intel Xeon)."]}}